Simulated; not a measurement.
{"material": "ErPt₂ on AlGaAs₂(110)", "family": "metallic compounds on III–V and II–VI semiconductors", "design": {"semiconductor": "AlGaAs2", "face": "(110)", "contact": "ErPt2"}, "name": "ErPt₂ on AlGaAs₂(110)", "semiconductor": "AlGaAs2", "semiconductor_face": "(110)", "contact": "ErPt2", "contact_structure": "relaxed from COD 1524291", "contact_space_group": "Fd-3m", "spin": "none, so any magnetic order is left out", "terminating_element": null, "segregated_element": null, "method": "Periodic cells of alternating semiconductor and contact, each with two interfaces and its own orientation of the contact, which takes the strain. The learned potential PET-MAD chose each cell's endings and arrangement. Our DFT code then relaxed all but the semiconductor's middle in r²SCAN (PAW, 480 eV). A barrier joins r²SCAN's Fermi level to the bulk's HSE06 band edges through the electrostatic potential in that middle, with spin–orbit coupling in the valence edge. It and the interface energy are means of the cell's two interfaces. The interface energy is against the bulk semiconductor and the strained contact, whose strain energy is the learned potential's, at the chemical potentials given, which are in the middle of any range that is left free, and against the pure element for any added atoms. That with no reservoir has each cell at the potentials that favour it least, of those that the two crystals allow with the difference between the two mixed elements held as given. A relaxation has settled once its forces are under 0.12 eV/Å and the next step promises under 0.03 eV, or once they are under 0.35 eV/Å and two steps have gained under 0.03 eV.", "check_against_measurements": {"summary": "This method failed its comparison with measurements on such contacts. Against 47 published barriers of cleanly laid contacts on III–V crystals, nearly all pure metals and two on an antimony-covered face, it was 0.30 eV off (root mean square), and 0.19 eV too low on average. The difference between two contacts on one crystal was 0.22 eV off, which is worse than the 0.17 eV of predicting none, though the difference between two semiconductors under one metal did beat that. These compounds, the ordered alloys and interface energies are unchecked. So these values are this method's, and aren't known to be a real contact's.", "properties": {}}, "known_limit": "Where our DFT code holds a lanthanide's 4f shell in the core, it uses pslibrary's PAW files with an added f projector. That projector was set by agreement with VASP, so a repeat in VASP isn't wholly independent.", "notes": ["arsenic's chemical potential is against its layers as r²SCAN relaxed them, which lie much further apart than in grey arsenic", "the 4f electrons of Er are held in the core, as for a trivalent atom", "every interface is clean and at 0 K; the search lets the outer 3 to 4 Å of each crystal mix, which for a reactive metal can take up most or all of the contact, as that may be only 11 Å thick", "the search is short and can miss the lowest arrangement, and the barriers have no image lowering or band bending", "the k-mesh is shifted to leave out the zone's centre, so states at a band's very edge aren't sampled; a negative barrier means that the Fermi level lies in the band, and its size is rough", "VASP supplied the band edges' small steps from the k-mesh to the true extrema, and the spin–orbit shift", "the learned potential was given Y in place of Er", "the two mixed elements' chemical potentials differ as the energies of formation of AlAs and GaAs do, or as nearly as the contact allows", "AlGaAs₂ is an ordered crystal, which stands for the alloy with equal parts", "a parent compound's calculated gap is 0.2 to 0.4 eV too narrow, so this crystal's is probably narrower than the real alloy's"], "caution": "Some of these results are doubtful; see the notes after them.", "electron_barrier_eV": 0.85, "hole_barrier_eV": 0.88, "hse06_band_gap_eV": 1.74, "interface_energy_J_per_m2": 0.47, "interface_energy_with_no_reservoir_J_per_m2": 1.11, "values_are": "means over the cells", "cells_without_a_result": 0, "barrier_standard_error_eV": 0.1, "barrier_standard_error_is": "from the difference between a cell's two interfaces", "chemical_potentials_against_the_elements_eV": {"Al": -0.79, "Ga": -0.45, "As": -0.45, "Er": -1.82, "Pt": -0.91}, "cells": [{"contact_face": "(100)", "contact_strains_percent": [5.7, -0.6], "area_angstrom2": 91.0, "formula": "Al26As51Er23Ga24Pt43", "electron_barrier_eV": 1.0, "hole_barrier_eV": 0.74, "interface_energy_J_per_m2": 0.44, "rough_electron_barriers_at_the_semiconductors_upper_and_lower_faces_from_the_field_in_its_middle_eV": [0.91, 1.08], "k_mesh": [4, 2, 1], "largest_force_eV_per_angstrom": 0.051, "relaxation_settled": true, "thickest_mixed_layer_angstrom": 1.6, "contact_atoms": 66, "contact_atoms_over_3.6_angstrom_from_the_semiconductors": 37, "structure_from_the_learned_potential": {"lattice_angstrom": [[-8.029, 0.0, 0.0], [-4.015, -11.333, 0.0], [-5.292, -4.604, 39.161]], "species": ["Pt", "Pt", "Pt", "Pt", "Pt", "Pt", "Er", "Er", "Er", "Pt", "Pt", "Pt", "Pt", "Pt", "Pt", "Pt", "Er", "Er", "Ga", "Al", "As", "As", "Al", "As", "Er", "As", "As", "As", "As", "Ga", "Ga", "Ga", "Al", "Al", "Al", "Al", "As", "As", "As", "As", "Ga", "As", "Ga", "As", "Ga", "As", "Ga", "As", "Al", "Al", "Al", "Al", "As", "As", "As", "As", "Ga", "As", "Ga", "As", "Ga", "As", "Ga", "As", "Al", "Al", "Al", "Al", "As", "As", "As", "As", "Ga", "As", "Ga", "As", "Ga", "As", "Ga", "As", "Al", "Al", "Al", "Al", "As", "As", "As", "As", "Ga", "As", "Ga", "As", "Ga", "As", "Ga", "As", "As", "As", "As", "As", "Al", "Al", "Al", "Al", "Ga", "Ga", "Ga", "Ga", "As", "As", "As", "As", "As", "As", "Al", "Al", "As", "As", "Pt", "Al", "Er", "Er", "Pt", "Pt", "Pt", "Al", "Pt", "Pt", "Er", "Er", "Er", "Pt", "Pt", "Pt", "Pt", "Pt", "Pt", "Er", "Er", "Er", "Pt", "Pt", "Pt", "Pt", "Pt", "Pt", "Er", "Er", "Er", "Pt", "Pt", "Pt", "Pt", "Pt", "Pt", "Er", "Er", "Er", "Pt", "Pt", "Pt", "Pt", "Pt", "Pt", "Er", "Er", "Er"], "cartesian_positions_angstrom": [[-1.334, 0.046, -15.989], [-7.544, -5.799, -16.0], [-3.566, -2.121, -15.814], [-11.338, -9.51, -15.828], [-9.749, -7.358, -15.845], [-5.74, -3.779, -15.77], [-4.721, -6.694, -15.074], [-8.712, -2.539, -14.724], [-8.088, -10.694, -14.631], [-3.753, -4.175, -13.878], [-5.38, -9.355, -14.084], [-7.655, -7.853, -14.169], [-5.577, -1.9, -13.856], [-7.385, 0.097, -13.829], [-9.175, -5.314, -13.85], [-3.014, -1.621, -13.07], [-10.481, -8.504, -12.94], [-6.53, -4.533, -12.745], [-1.462, 0.077, -12.439], [-1.939, -3.648, -12.163], [-4.199, -6.312, -12.244], [-7.275, -1.635, -11.988], [-6.143, -8.108, -12.107], [-8.349, -6.79, -11.886], [-4.467, -0.703, -10.852], [-10.027, -9.71, -10.306], [-6.205, -9.908, -10.265], [-5.973, -4.079, -9.963], [-1.979, -4.202, -9.822], [-7.932, 0.192, -9.991], [-4.028, -5.557, -9.875], [-7.964, -5.56, -9.782], [-10.009, -8.574, -8.13], [-5.99, -8.588, -8.092], [-6.016, -2.752, -7.943], [-2.06, -2.701, -7.927], [-4.044, -1.329, -8.073], [-8.046, -1.349, -8.049], [-3.994, -7.155, -8.032], [-7.988, -7.169, -7.979], [-8.029, -5.667, -6.022], [-10.037, -9.911, -6.022], [-4.015, -5.667, -6.022], [-6.022, -9.911, -6.022], [-4.015, 0.0, -6.022], [-6.022, -4.245, -6.022], [0.0, 0.0, -6.022], [-2.007, -4.245, -6.022], [-10.037, -8.5, -4.015], [-6.022, -8.5, -4.015], [-6.022, -2.833, -4.015], [-2.007, -2.833, -4.015], [-8.029, -7.089, -4.015], [-4.015, -7.089, -4.015], [-4.015, -1.422, -4.015], [-8.029, -1.422, -4.015], [-8.029, -5.667, -2.007], [-10.037, -9.911, -2.007], [-4.015, -5.667, -2.007], [-6.022, -9.911, -2.007], [-4.015, 0.0, -2.007], [-6.022, -4.245, -2.007], [0.0, 0.0, -2.007], [-2.007, -4.245, -2.007], [-10.037, -8.5, 0.0], [-6.022, -8.5, 0.0], [-6.022, -2.833, 0.0], [-2.007, -2.833, 0.0], [-8.029, -7.089, 0.0], [-4.015, -7.089, 0.0], [-4.015, -1.422, 0.0], [-8.029, -1.422, 0.0], [-8.029, -5.667, 2.007], [-10.037, -9.911, 2.007], [-4.015, -5.667, 2.007], [-6.022, -9.911, 2.007], [-4.015, 0.0, 2.007], [-6.022, -4.245, 2.007], [0.0, 0.0, 2.007], [-2.007, -4.245, 2.007], [-10.037, -8.5, 4.015], [-6.022, -8.5, 4.015], [-6.022, -2.833, 4.015], [-2.007, -2.833, 4.015], [-8.029, -7.089, 4.015], [-4.015, -7.089, 4.015], [-4.015, -1.422, 4.015], [-8.029, -1.422, 4.015], [-8.029, -5.667, 6.022], [-10.037, -9.911, 6.022], [-4.015, -5.667, 6.022], [-6.022, -9.911, 6.022], [-4.015, 0.0, 6.022], [-6.022, -4.245, 6.022], [0.0, 0.0, 6.022], [-2.007, -4.245, 6.022], [-3.978, -7.119, 8.014], [-4.071, -1.424, 8.009], [-7.985, -7.14, 8.017], [-8.057, -1.408, 8.044], [-2.046, -2.804, 8.016], [-5.967, -8.531, 8.032], [-9.986, -8.507, 8.035], [-6.08, -2.856, 8.053], [-4.162, -5.568, 9.877], [-8.113, -5.672, 9.954], [-3.95, 0.014, 9.982], [-7.853, -0.012, 10.05], [-2.054, -4.23, 9.991], [-6.158, -4.194, 10.09], [-5.929, -9.906, 10.086], [-10.018, -9.775, 10.158], [-3.772, -1.743, 11.832], [-7.49, -1.371, 12.146], [-1.456, -3.102, 12.125], [-6.664, -8.413, 12.103], [-4.742, -6.606, 12.105], [-8.675, -6.625, 12.258], [-8.466, -10.251, 12.388], [-10.372, -8.671, 12.546], [-5.7, -3.775, 12.936], [-1.762, 0.139, 12.951], [-4.601, -8.551, 13.7], [-8.544, -4.596, 13.871], [-6.668, -6.568, 13.922], [-4.729, -0.837, 14.0], [-10.86, -10.779, 14.006], [-2.815, -3.053, 14.193], [-2.993, -5.996, 14.291], [-7.876, -9.183, 14.958], [-7.967, -1.928, 15.054], [-5.012, -2.589, 15.738], [-4.909, -10.265, 15.766], [-2.927, -0.76, 15.756], [-6.712, -4.642, 15.898], [-10.726, -8.592, 15.753], [-8.622, -6.537, 15.944], [-1.945, -3.857, 16.796], [-5.866, 0.073, 16.836], [-5.51, -7.278, 16.546], [-4.731, -4.445, 17.758], [-0.917, -0.881, 17.69], [-8.94, -8.43, 17.82], [-2.857, -6.529, 17.559], [-6.844, -2.713, 17.741], [-6.844, -10.229, 17.66], [-3.768, -1.759, 18.638], [-3.896, -9.31, 18.6], [-7.747, -5.622, 18.64], [-4.855, -6.493, 19.517], [-8.795, -2.828, 19.574], [-8.76, -10.38, 19.598], [-2.743, -4.731, 19.64], [-6.948, -0.751, 19.55], [-6.842, -8.405, 19.563], [-5.761, -3.679, 20.508], [-1.855, 0.16, 20.487], [-9.843, -7.481, 20.518], [-8.904, -4.626, 21.629], [-4.986, -0.94, 21.433], [-4.849, -8.357, 21.431], [-6.892, -6.518, 21.418], [-2.793, -2.602, 21.368], [-10.793, -10.161, 21.386], [-7.975, -1.857, 22.273], [-7.79, -9.316, 22.476], [-3.69, -5.514, 22.489]]}, "structure_relaxed_in_r2scan": {"lattice_angstrom": [[-8.029, 0.0, 0.0], [-4.015, -11.333, 0.0], [-5.286, -4.636, 38.971]], "species": ["Pt", "Pt", "Pt", "Pt", "Pt", "Pt", "Er", "Er", "Er", "Pt", "Pt", "Pt", "Pt", "Pt", "Pt", "Pt", "Er", "Er", "Ga", "Al", "As", "As", "Al", "As", "Er", "As", "As", "As", "As", "Ga", "Ga", "Ga", "Al", "Al", "Al", "Al", "As", "As", "As", "As", "Ga", "As", "Ga", "As", "Ga", "As", "Ga", "As", "Al", "Al", "Al", "Al", "As", "As", "As", "As", "Ga", "As", "Ga", "As", "Ga", "As", "Ga", "As", "Al", "Al", "Al", "Al", "As", "As", "As", "As", "Ga", "As", "Ga", "As", "Ga", "As", "Ga", "As", "Al", "Al", "Al", "Al", "As", "As", "As", "As", "Ga", "As", "Ga", "As", "Ga", "As", "Ga", "As", "As", "As", "As", "As", "Al", "Al", "Al", "Al", "Ga", "Ga", "Ga", "Ga", "As", "As", "As", "As", "As", "As", "Al", "Al", "As", "As", "Pt", "Al", "Er", "Er", "Pt", "Pt", "Pt", "Al", "Pt", "Pt", "Er", "Er", "Er", "Pt", "Pt", "Pt", "Pt", "Pt", "Pt", "Er", "Er", "Er", "Pt", "Pt", "Pt", "Pt", "Pt", "Pt", "Er", "Er", "Er", "Pt", "Pt", "Pt", "Pt", "Pt", "Pt", "Er", "Er", "Er", "Pt", "Pt", "Pt", "Pt", "Pt", "Pt", "Er", "Er", "Er"], "cartesian_positions_angstrom": [[-1.31, 0.088, -15.951], [-7.536, -5.833, -15.954], [-3.576, -2.123, -15.711], [-11.322, -9.506, -15.769], [-9.784, -7.321, -15.79], [-5.78, -3.755, -15.627], [-4.712, -6.686, -15.071], [-8.74, -2.503, -14.707], [-8.036, -10.744, -14.594], [-3.709, -4.16, -13.868], [-5.373, -9.336, -14.051], [-7.676, -7.96, -14.22], [-5.574, -1.818, -13.806], [-7.411, 0.071, -13.815], [-9.147, -5.218, -13.82], [-3.089, -1.636, -12.942], [-10.43, -8.485, -13.012], [-6.488, -4.47, -12.758], [-1.497, 0.064, -12.424], [-1.834, -3.57, -12.114], [-4.163, -6.31, -12.29], [-7.335, -1.636, -11.923], [-6.161, -8.074, -12.124], [-8.321, -6.764, -11.924], [-4.495, -0.604, -10.798], [-10.078, -9.651, -10.348], [-6.216, -9.878, -10.262], [-5.968, -4.135, -9.972], [-1.964, -4.255, -9.811], [-7.928, 0.168, -10.021], [-4.015, -5.593, -9.896], [-7.952, -5.598, -9.773], [-10.013, -8.575, -8.132], [-5.986, -8.591, -8.09], [-6.013, -2.767, -7.97], [-2.057, -2.717, -7.954], [-4.042, -1.327, -8.084], [-8.043, -1.349, -8.047], [-3.993, -7.159, -8.027], [-7.99, -7.184, -7.962], [-8.029, -5.667, -6.022], [-10.037, -9.911, -6.022], [-4.015, -5.667, -6.022], [-6.022, -9.911, -6.022], [-4.015, 0.0, -6.022], [-6.022, -4.245, -6.022], [0.0, 0.0, -6.022], [-2.007, -4.245, -6.022], [-10.037, -8.5, -4.015], [-6.022, -8.5, -4.015], [-6.022, -2.833, -4.015], [-2.007, -2.833, -4.015], [-8.029, -7.089, -4.015], [-4.015, -7.089, -4.015], [-4.015, -1.422, -4.015], [-8.029, -1.422, -4.015], [-8.029, -5.667, -2.007], [-10.037, -9.911, -2.007], [-4.015, -5.667, -2.007], [-6.022, -9.911, -2.007], [-4.015, 0.0, -2.007], [-6.022, -4.245, -2.007], [0.0, 0.0, -2.007], [-2.007, -4.245, -2.007], [-10.037, -8.5, 0.0], [-6.022, -8.5, 0.0], [-6.022, -2.833, 0.0], [-2.007, -2.833, 0.0], [-8.029, -7.089, 0.0], [-4.015, -7.089, 0.0], [-4.015, -1.422, 0.0], [-8.029, -1.422, 0.0], [-8.029, -5.667, 2.007], [-10.037, -9.911, 2.007], [-4.015, -5.667, 2.007], [-6.022, -9.911, 2.007], [-4.015, 0.0, 2.007], [-6.022, -4.245, 2.007], [0.0, 0.0, 2.007], [-2.007, -4.245, 2.007], [-10.037, -8.5, 4.015], [-6.022, -8.5, 4.015], [-6.022, -2.833, 4.015], [-2.007, -2.833, 4.015], [-8.029, -7.089, 4.015], [-4.015, -7.089, 4.015], [-4.015, -1.422, 4.015], [-8.029, -1.422, 4.015], [-8.029, -5.667, 6.022], [-10.037, -9.911, 6.022], [-4.015, -5.667, 6.022], [-6.022, -9.911, 6.022], [-4.015, 0.0, 6.022], [-6.022, -4.245, 6.022], [0.0, 0.0, 6.022], [-2.007, -4.245, 6.022], [-3.98, -7.096, 8.028], [-4.068, -1.414, 8.01], [-7.992, -7.132, 8.02], [-8.054, -1.397, 8.051], [-2.038, -2.802, 8.022], [-5.969, -8.52, 8.034], [-9.998, -8.509, 8.057], [-6.077, -2.853, 8.072], [-4.148, -5.544, 9.909], [-8.089, -5.66, 9.965], [-3.962, 0.004, 10.01], [-7.911, -0.024, 10.092], [-2.032, -4.221, 10.0], [-6.143, -4.163, 10.136], [-5.957, -9.887, 10.095], [-10.054, -9.805, 10.176], [-3.789, -1.748, 11.841], [-7.538, -1.37, 12.189], [-1.511, -3.08, 12.147], [-6.629, -8.427, 12.122], [-4.725, -6.584, 12.134], [-8.661, -6.689, 12.238], [-8.447, -10.239, 12.424], [-10.387, -8.698, 12.504], [-5.674, -3.8, 13.01], [-1.785, 0.096, 13.1], [-4.619, -8.553, 13.716], [-8.521, -4.608, 13.828], [-6.655, -6.594, 13.97], [-4.734, -0.829, 14.002], [-10.847, -10.773, 14.011], [-2.84, -3.172, 14.225], [-2.898, -6.073, 14.244], [-7.847, -9.188, 14.976], [-7.921, -1.951, 15.071], [-5.016, -2.589, 15.689], [-4.874, -10.264, 15.776], [-2.893, -0.797, 15.694], [-6.759, -4.623, 15.922], [-10.698, -8.609, 15.723], [-8.621, -6.539, 15.933], [-1.933, -3.913, 16.75], [-5.849, 0.08, 16.824], [-5.472, -7.229, 16.503], [-4.721, -4.41, 17.718], [-0.945, -0.919, 17.631], [-8.969, -8.428, 17.817], [-2.884, -6.549, 17.515], [-6.776, -2.633, 17.718], [-6.875, -10.251, 17.572], [-3.708, -1.779, 18.568], [-3.904, -9.286, 18.561], [-7.741, -5.636, 18.573], [-4.902, -6.507, 19.428], [-8.77, -2.907, 19.464], [-8.746, -10.447, 19.501], [-2.751, -4.772, 19.596], [-7.051, -0.678, 19.512], [-6.826, -8.475, 19.508], [-5.742, -3.692, 20.393], [-1.849, 0.167, 20.403], [-9.809, -7.475, 20.452], [-8.924, -4.653, 21.549], [-5.048, -0.973, 21.332], [-4.833, -8.344, 21.372], [-6.938, -6.539, 21.304], [-2.808, -2.559, 21.214], [-10.726, -10.082, 21.313], [-7.984, -1.9, 22.13], [-7.799, -9.318, 22.393], [-3.659, -5.524, 22.389]]}}, {"contact_face": "(100)", "contact_strains_percent": [5.5, -0.4], "area_angstrom2": 91.0, "formula": "Al24As51Er25Ga24Pt42", "electron_barrier_eV": 0.78, "hole_barrier_eV": 0.96, "interface_energy_J_per_m2": 0.64, "rough_electron_barriers_at_the_semiconductors_upper_and_lower_faces_from_the_field_in_its_middle_eV": [0.57, 1.0], "k_mesh": [6, 2, 1], "largest_force_eV_per_angstrom": 0.093, "relaxation_settled": true, "thickest_mixed_layer_angstrom": 1.6, "contact_atoms": 67, "contact_atoms_over_3.6_angstrom_from_the_semiconductors": 42, "structure_from_the_learned_potential": {"lattice_angstrom": [[0.0, 5.667, 0.0], [-16.059, 0.0, 0.0], [0.419, 0.513, 39.154]], "species": ["Pt", "Pt", "Pt", "Pt", "Pt", "Pt", "Er", "Er", "Er", "Pt", "Pt", "Pt", "Pt", "Pt", "Pt", "Er", "Er", "Er", "As", "Al", "Al", "Al", "As", "As", "As", "As", "As", "As", "Ga", "Ga", "Ga", "Ga", "Al", "Al", "Al", "Al", "As", "As", "As", "As", "Ga", "As", "Ga", "As", "Ga", "As", "Ga", "As", "Al", "Al", "Al", "Al", "As", "As", "As", "As", "Ga", "As", "Ga", "As", "Ga", "As", "Ga", "As", "Al", "Al", "Al", "Al", "As", "As", "As", "As", "Ga", "As", "Ga", "As", "Ga", "As", "Ga", "As", "Al", "Al", "Al", "Al", "As", "As", "As", "As", "Ga", "As", "Ga", "As", "Ga", "As", "Ga", "As", "As", "As", "As", "As", "Al", "Al", "Al", "Al", "Ga", "Ga", "Ga", "Ga", "As", "As", "As", "As", "Er", "Al", "As", "As", "As", "As", "Er", "Er", "Er", "Pt", "Pt", "Pt", "Pt", "Pt", "Pt", "Er", "Er", "Er", "Pt", "Pt", "Pt", "Pt", "Pt", "Pt", "Er", "Er", "Er", "Pt", "Pt", "Pt", "Pt", "Pt", "Pt", "Er", "Er", "Er", "Pt", "Pt", "Pt", "Pt", "Pt", "Pt", "Er", "Er", "Er", "Pt", "Pt", "Pt", "Pt", "Pt", "Pt", "Er", "Er", "Er"], "cartesian_positions_angstrom": [[-4.08, 1.268, -16.031], [-9.4, 0.808, -15.953], [-14.732, 1.375, -15.863], [-12.06, 1.294, -15.773], [-1.385, 1.441, -15.734], [-6.734, 1.304, -15.553], [-2.525, 4.271, -14.999], [-13.324, 4.234, -14.992], [-7.92, 4.194, -14.757], [-10.319, 2.454, -14.127], [-5.049, 2.815, -14.008], [-10.837, 5.201, -14.017], [-5.037, 5.581, -13.933], [0.075, 5.62, -13.918], [-15.966, 2.759, -13.826], [-2.586, 1.418, -12.932], [-13.213, 1.443, -12.958], [-7.388, 1.494, -12.666], [-3.812, 4.246, -12.18], [-1.227, 4.216, -12.203], [-14.803, 4.161, -12.132], [-10.06, 3.26, -11.917], [-12.29, 4.413, -12.032], [-7.915, 4.382, -11.905], [-5.949, 1.496, -10.146], [-1.947, 1.439, -10.145], [-10.012, 1.496, -10.082], [-14.158, 1.556, -10.173], [0.016, 5.524, -10.11], [-3.999, 5.671, -9.95], [-12.123, 5.844, -9.904], [-7.912, 5.714, -9.833], [-5.997, 2.792, -8.069], [-1.97, 2.783, -8.069], [-10.059, 2.848, -8.031], [-14.094, 2.821, -8.059], [-12.073, 4.255, -8.041], [-3.988, 4.191, -8.018], [-0.006, 4.24, -8.015], [-8.024, 4.202, -7.967], [-12.044, 0.0, -6.022], [-14.051, 1.422, -6.022], [-8.029, 0.0, -6.022], [-10.037, 1.422, -6.022], [-4.015, 0.0, -6.022], [-6.022, 1.422, -6.022], [0.0, 0.0, -6.022], [-2.007, 1.422, -6.022], [-14.051, 2.833, -4.015], [-10.037, 2.833, -4.015], [-6.022, 2.833, -4.015], [-2.007, 2.833, -4.015], [-12.044, 4.245, -4.015], [-8.029, 4.245, -4.015], [-4.015, 4.245, -4.015], [0.0, 4.245, -4.015], [-12.044, 0.0, -2.007], [-14.051, 1.422, -2.007], [-8.029, 0.0, -2.007], [-10.037, 1.422, -2.007], [-4.015, 0.0, -2.007], [-6.022, 1.422, -2.007], [0.0, 0.0, -2.007], [-2.007, 1.422, -2.007], [-14.051, 2.833, 0.0], [-10.037, 2.833, 0.0], [-6.022, 2.833, 0.0], [-2.007, 2.833, 0.0], [-12.044, 4.245, 0.0], [-8.029, 4.245, 0.0], [-4.015, 4.245, 0.0], [0.0, 4.245, 0.0], [-12.044, 0.0, 2.007], [-14.051, 1.422, 2.007], [-8.029, 0.0, 2.007], [-10.037, 1.422, 2.007], [-4.015, 0.0, 2.007], [-6.022, 1.422, 2.007], [0.0, 0.0, 2.007], [-2.007, 1.422, 2.007], [-14.051, 2.833, 4.015], [-10.037, 2.833, 4.015], [-6.022, 2.833, 4.015], [-2.007, 2.833, 4.015], [-12.044, 4.245, 4.015], [-8.029, 4.245, 4.015], [-4.015, 4.245, 4.015], [0.0, 4.245, 4.015], [-12.044, 0.0, 6.022], [-14.051, 1.422, 6.022], [-8.029, 0.0, 6.022], [-10.037, 1.422, 6.022], [-4.015, 0.0, 6.022], [-6.022, 1.422, 6.022], [0.0, 0.0, 6.022], [-2.007, 1.422, 6.022], [-3.95, 4.224, 7.96], [-0.015, 4.254, 8.049], [-12.108, 4.262, 8.06], [-8.022, 4.149, 8.053], [-10.135, 2.846, 8.009], [-5.897, 2.779, 8.037], [-1.977, 2.792, 8.044], [-14.102, 2.787, 8.103], [-8.108, 5.77, 9.911], [-0.146, 5.784, 9.961], [-3.689, 5.556, 9.959], [-12.236, 5.67, 10.078], [-5.822, 1.246, 9.988], [-10.146, 1.523, 10.061], [-2.029, 1.696, 10.21], [-14.137, 1.526, 10.242], [-7.748, 2.954, 10.828], [-3.186, 4.463, 12.132], [-11.87, 4.464, 12.252], [-0.438, 4.623, 12.29], [-8.951, 5.013, 12.354], [-5.862, 4.42, 12.398], [-15.565, 1.808, 12.808], [-4.722, 1.633, 12.836], [-10.469, 1.833, 12.992], [-7.824, 3.211, 13.775], [-2.107, 0.272, 13.88], [-2.197, 3.121, 13.93], [-7.239, 0.374, 13.924], [-12.982, 3.174, 14.028], [-12.757, 0.294, 14.011], [-15.42, 4.603, 14.91], [-10.219, 4.637, 14.987], [-4.724, 4.519, 14.976], [-14.326, 1.647, 15.715], [-8.961, 1.679, 15.674], [-3.591, 1.611, 15.688], [-6.287, 2.037, 15.808], [-0.908, 1.746, 15.884], [-11.648, 1.827, 15.977], [-2.044, 4.632, 16.799], [-12.827, 4.637, 16.888], [-7.47, 4.704, 16.787], [-15.533, 0.373, 17.748], [-10.145, 0.381, 17.726], [-4.989, 0.399, 17.668], [-15.49, 3.183, 17.654], [-10.097, 3.21, 17.699], [-4.664, 3.2, 17.647], [-2.17, 1.808, 18.562], [-12.882, 1.802, 18.636], [-7.521, 1.858, 18.572], [-14.111, 4.575, 19.514], [-8.731, 4.633, 19.571], [-3.397, 4.775, 19.458], [-0.723, 4.556, 19.616], [-11.426, 4.619, 19.632], [-6.066, 4.408, 19.602], [-15.569, 1.77, 20.546], [-10.182, 1.611, 20.555], [-4.853, 1.699, 20.495], [-12.841, 3.17, 21.419], [-7.572, 3.063, 21.516], [-2.225, 3.225, 21.376], [-12.926, 0.354, 21.451], [-7.276, 0.261, 21.473], [-2.053, 0.398, 21.433], [-15.525, 4.592, 22.305], [-10.132, 4.417, 22.338], [-4.833, 4.546, 22.317]]}, "structure_relaxed_in_r2scan": {"lattice_angstrom": [[0.0, 5.667, 0.0], [-16.059, 0.0, 0.0], [0.409, 0.568, 38.846]], "species": ["Pt", "Pt", "Pt", "Pt", "Pt", "Pt", "Er", "Er", "Er", "Pt", "Pt", "Pt", "Pt", "Pt", "Pt", "Er", "Er", "Er", "As", "Al", "Al", "Al", "As", "As", "As", "As", "As", "As", "Ga", "Ga", "Ga", "Ga", "Al", "Al", "Al", "Al", "As", "As", "As", "As", "Ga", "As", "Ga", "As", "Ga", "As", "Ga", "As", "Al", "Al", "Al", "Al", "As", "As", "As", "As", "Ga", "As", "Ga", "As", "Ga", "As", "Ga", "As", "Al", "Al", "Al", "Al", "As", "As", "As", "As", "Ga", "As", "Ga", "As", "Ga", "As", "Ga", "As", "Al", "Al", "Al", "Al", "As", "As", "As", "As", "Ga", "As", "Ga", "As", "Ga", "As", "Ga", "As", "As", "As", "As", "As", "Al", "Al", "Al", "Al", "Ga", "Ga", "Ga", "Ga", "As", "As", "As", "As", "Er", "Al", "As", "As", "As", "As", "Er", "Er", "Er", "Pt", "Pt", "Pt", "Pt", "Pt", "Pt", "Er", "Er", "Er", "Pt", "Pt", "Pt", "Pt", "Pt", "Pt", "Er", "Er", "Er", "Pt", "Pt", "Pt", "Pt", "Pt", "Pt", "Er", "Er", "Er", "Pt", "Pt", "Pt", "Pt", "Pt", "Pt", "Er", "Er", "Er", "Pt", "Pt", "Pt", "Pt", "Pt", "Pt", "Er", "Er", "Er"], "cartesian_positions_angstrom": [[-4.121, 1.311, -15.894], [-9.482, 0.636, -15.849], [-14.783, 1.367, -15.773], [-12.093, 1.301, -15.57], [-1.438, 1.31, -15.646], [-6.768, 1.225, -15.464], [-2.55, 4.232, -14.904], [-13.369, 4.062, -14.913], [-7.896, 4.14, -14.671], [-10.143, 2.392, -14.054], [-5.14, 2.813, -13.915], [-10.972, 5.096, -13.962], [-5.052, 5.563, -13.845], [0.066, 5.576, -13.834], [-16.076, 2.733, -13.821], [-2.601, 1.401, -12.926], [-13.495, 1.255, -12.955], [-7.443, 1.486, -12.656], [-3.813, 4.23, -12.14], [-1.251, 4.151, -12.156], [-14.814, 4.025, -12.129], [-10.033, 3.327, -11.903], [-12.328, 4.307, -11.956], [-7.886, 4.434, -11.861], [-5.959, 1.54, -10.138], [-1.964, 1.443, -10.147], [-9.984, 1.517, -10.108], [-14.18, 1.58, -10.154], [0.008, 5.537, -10.135], [-4.029, 5.685, -9.975], [-12.11, 5.871, -9.963], [-7.9, 5.754, -9.803], [-5.99, 2.81, -8.061], [-1.982, 2.79, -8.069], [-10.061, 2.856, -8.042], [-14.08, 2.844, -8.045], [-12.067, 4.288, -8.052], [-3.988, 4.217, -8.013], [-0.01, 4.25, -8.009], [-8.021, 4.212, -7.958], [-12.044, 0.0, -6.022], [-14.051, 1.422, -6.022], [-8.029, 0.0, -6.022], [-10.037, 1.422, -6.022], [-4.015, 0.0, -6.022], [-6.022, 1.422, -6.022], [0.0, 0.0, -6.022], [-2.007, 1.422, -6.022], [-14.051, 2.833, -4.015], [-10.037, 2.833, -4.015], [-6.022, 2.833, -4.015], [-2.007, 2.833, -4.015], [-12.044, 4.245, -4.015], [-8.029, 4.245, -4.015], [-4.015, 4.245, -4.015], [0.0, 4.245, -4.015], [-12.044, 0.0, -2.007], [-14.051, 1.422, -2.007], [-8.029, 0.0, -2.007], [-10.037, 1.422, -2.007], [-4.015, 0.0, -2.007], [-6.022, 1.422, -2.007], [0.0, 0.0, -2.007], [-2.007, 1.422, -2.007], [-14.051, 2.833, 0.0], [-10.037, 2.833, 0.0], [-6.022, 2.833, 0.0], [-2.007, 2.833, 0.0], [-12.044, 4.245, 0.0], [-8.029, 4.245, 0.0], [-4.015, 4.245, 0.0], [0.0, 4.245, 0.0], [-12.044, 0.0, 2.007], [-14.051, 1.422, 2.007], [-8.029, 0.0, 2.007], [-10.037, 1.422, 2.007], [-4.015, 0.0, 2.007], [-6.022, 1.422, 2.007], [0.0, 0.0, 2.007], [-2.007, 1.422, 2.007], [-14.051, 2.833, 4.015], [-10.037, 2.833, 4.015], [-6.022, 2.833, 4.015], [-2.007, 2.833, 4.015], [-12.044, 4.245, 4.015], [-8.029, 4.245, 4.015], [-4.015, 4.245, 4.015], [0.0, 4.245, 4.015], [-12.044, 0.0, 6.022], [-14.051, 1.422, 6.022], [-8.029, 0.0, 6.022], [-10.037, 1.422, 6.022], [-4.015, 0.0, 6.022], [-6.022, 1.422, 6.022], [0.0, 0.0, 6.022], [-2.007, 1.422, 6.022], [-3.922, 4.242, 7.962], [0.028, 4.266, 8.028], [-12.087, 4.271, 8.061], [-7.977, 4.146, 8.051], [-10.1, 2.856, 8.024], [-5.855, 2.781, 8.04], [-1.936, 2.817, 8.033], [-14.081, 2.776, 8.12], [-8.024, 5.74, 9.945], [-0.071, 5.78, 9.952], [-3.642, 5.566, 9.99], [-12.21, 5.746, 10.044], [-5.76, 1.272, 10.01], [-10.09, 1.508, 10.057], [-1.962, 1.702, 10.176], [-14.144, 1.572, 10.281], [-7.729, 2.922, 10.786], [-3.231, 4.39, 12.117], [-11.817, 4.553, 12.231], [-0.4, 4.672, 12.268], [-9.125, 4.816, 12.239], [-5.948, 4.45, 12.356], [-16.071, 1.839, 12.724], [-4.896, 1.618, 12.982], [-10.391, 1.815, 12.994], [-7.788, 3.154, 13.684], [-2.238, 0.141, 13.866], [-2.483, 3.032, 13.961], [-7.51, 0.306, 13.865], [-12.747, 3.208, 14.009], [-12.68, 0.353, 13.978], [-15.316, 4.687, 14.809], [-10.211, 4.651, 14.978], [-4.851, 4.45, 14.968], [-14.45, 1.764, 15.415], [-9.085, 1.763, 15.582], [-3.684, 1.412, 15.707], [-6.378, 1.929, 15.698], [-1.009, 1.689, 15.765], [-11.812, 1.781, 16.073], [-2.065, 4.578, 16.69], [-12.826, 4.584, 16.844], [-7.529, 4.542, 16.808], [-15.469, 0.41, 17.564], [-10.091, 0.349, 17.607], [-5.185, 0.298, 17.598], [-15.58, 3.218, 17.453], [-10.132, 3.17, 17.656], [-4.732, 3.081, 17.554], [-2.251, 1.766, 18.42], [-13.038, 1.738, 18.554], [-7.61, 1.713, 18.56], [-14.177, 4.487, 19.371], [-8.806, 4.603, 19.519], [-3.477, 4.738, 19.292], [-0.778, 4.661, 19.416], [-11.494, 4.708, 19.492], [-6.14, 4.243, 19.508], [-15.694, 1.801, 20.43], [-10.332, 1.582, 20.433], [-4.897, 1.643, 20.357], [-12.836, 3.138, 21.23], [-7.664, 2.957, 21.36], [-2.19, 3.207, 21.166], [-13.03, 0.318, 21.347], [-7.253, 0.185, 21.352], [-2.175, 0.385, 21.261], [-15.592, 4.634, 22.124], [-10.14, 4.363, 22.163], [-4.841, 4.505, 22.126]]}}, {"contact_face": "(110)", "contact_strains_percent": [5.7, 5.5], "area_angstrom2": 45.5, "formula": "Al13As24Er13Ga12Pt21", "electron_barrier_eV": 0.79, "hole_barrier_eV": 0.95, "interface_energy_J_per_m2": 0.34, "rough_electron_barriers_at_the_semiconductors_upper_and_lower_faces_from_the_field_in_its_middle_eV": [0.98, 0.59], "k_mesh": [6, 4, 1], "largest_force_eV_per_angstrom": 0.104, "relaxation_settled": true, "thickest_mixed_layer_angstrom": 1.6, "contact_atoms": 34, "contact_atoms_over_3.6_angstrom_from_the_semiconductors": 17, "structure_from_the_learned_potential": {"lattice_angstrom": [[0.0, 5.667, 0.0], [-8.029, 0.0, 0.0], [-1.046, -0.675, 38.978]], "species": ["Er", "Pt", "Er", "Pt", "Pt", "Pt", "Pt", "Pt", "Er", "Er", "Al", "As", "Er", "Ga", "As", "As", "Ga", "Al", "As", "Al", "As", "Ga", "As", "Ga", "As", "Al", "Al", "As", "As", "Ga", "As", "Ga", "As", "Al", "Al", "As", "As", "Ga", "As", "Ga", "As", "Al", "Al", "As", "As", "Ga", "As", "Ga", "As", "As", "As", "Al", "Al", "Ga", "As", "Ga", "As", "Al", "As", "Er", "Er", "Pt", "Pt", "Pt", "Al", "Pt", "Pt", "Er", "Er", "Pt", "Pt", "Pt", "Er", "Er", "Pt", "Pt", "Pt", "Pt", "Er", "Er", "Pt", "Pt", "Pt"], "cartesian_positions_angstrom": [[-0.984, 4.524, -16.037], [-5.922, 5.683, -15.913], [-2.979, 1.665, -15.876], [-5.721, 2.844, -15.873], [-3.943, 4.388, -14.347], [-7.381, 1.544, -14.197], [-1.75, 5.85, -13.615], [-1.64, 3.0, -13.591], [-6.992, 4.397, -13.415], [-4.615, 1.65, -12.797], [-0.265, 1.456, -11.946], [-4.721, 4.443, -11.835], [-1.978, 4.333, -11.113], [-7.227, 5.105, -10.402], [-2.146, 1.554, -10.198], [-6.16, 1.687, -10.148], [-4.282, 5.882, -9.805], [-1.96, 2.771, -8.042], [-0.019, 4.299, -8.124], [-6.085, 2.849, -8.002], [-4.006, 4.224, -8.005], [-4.015, 0.0, -6.022], [-6.022, 1.422, -6.022], [0.0, 0.0, -6.022], [-2.007, 1.422, -6.022], [-6.022, 2.833, -4.015], [-2.007, 2.833, -4.015], [-4.015, 4.245, -4.015], [0.0, 4.245, -4.015], [-4.015, 0.0, -2.007], [-6.022, 1.422, -2.007], [0.0, 0.0, -2.007], [-2.007, 1.422, -2.007], [-6.022, 2.833, 0.0], [-2.007, 2.833, 0.0], [-4.015, 4.245, 0.0], [0.0, 4.245, 0.0], [-4.015, 0.0, 2.007], [-6.022, 1.422, 2.007], [0.0, 0.0, 2.007], [-2.007, 1.422, 2.007], [-6.022, 2.833, 4.015], [-2.007, 2.833, 4.015], [-4.015, 4.245, 4.015], [0.0, 4.245, 4.015], [-4.015, 0.0, 6.022], [-6.022, 1.422, 6.022], [0.0, 0.0, 6.022], [-2.007, 1.422, 6.022], [-3.991, 4.192, 7.959], [-0.038, 4.277, 8.072], [-6.083, 2.869, 7.993], [-1.952, 2.754, 8.124], [-3.965, 5.839, 9.718], [-6.131, 1.448, 10.016], [-8.001, 5.491, 10.284], [-1.933, 1.462, 10.339], [-6.509, 3.515, 11.441], [-4.157, 4.102, 11.489], [-4.322, 1.178, 12.586], [-1.712, 3.57, 12.65], [-7.372, 5.07, 13.199], [-7.169, 2.105, 13.351], [-4.936, 3.87, 13.905], [-1.128, 0.776, 14.257], [-2.916, 2.336, 15.104], [-2.97, 5.128, 15.352], [-5.883, 0.655, 15.56], [-7.921, 3.538, 15.607], [-0.948, 0.944, 16.747], [-4.97, 3.56, 16.58], [-7.03, 4.937, 17.993], [-2.049, 3.974, 18.023], [-3.755, 1.138, 18.005], [-6.8, 2.089, 18.061], [-4.888, 3.712, 19.251], [-0.798, 0.772, 19.433], [-2.76, 2.452, 20.49], [-5.997, 0.634, 20.516], [-7.799, 3.463, 20.554], [-3.04, 5.33, 20.546], [-1.044, 0.96, 22.1], [-4.83, 3.712, 21.921]]}, "structure_relaxed_in_r2scan": {"lattice_angstrom": [[0.0, 5.667, 0.0], [-8.029, 0.0, 0.0], [-1.215, -0.724, 38.645]], "species": ["Er", "Pt", "Er", "Pt", "Pt", "Pt", "Pt", "Pt", "Er", "Er", "Al", "As", "Er", "Ga", "As", "As", "Ga", "Al", "As", "Al", "As", "Ga", "As", "Ga", "As", "Al", "Al", "As", "As", "Ga", "As", "Ga", "As", "Al", "Al", "As", "As", "Ga", "As", "Ga", "As", "Al", "Al", "As", "As", "Ga", "As", "Ga", "As", "As", "As", "Al", "Al", "Ga", "As", "Ga", "As", "Al", "As", "Er", "Er", "Pt", "Pt", "Pt", "Al", "Pt", "Pt", "Er", "Er", "Pt", "Pt", "Pt", "Er", "Er", "Pt", "Pt", "Pt", "Pt", "Er", "Er", "Pt", "Pt", "Pt"], "cartesian_positions_angstrom": [[-0.969, 4.595, -16.012], [-5.839, 5.696, -15.817], [-2.933, 1.727, -15.856], [-5.591, 2.823, -15.802], [-3.793, 4.38, -14.278], [-7.238, 1.561, -14.078], [-1.642, 5.924, -13.621], [-1.487, 2.99, -13.62], [-6.912, 4.406, -13.486], [-4.551, 1.644, -12.837], [-0.158, 1.455, -11.871], [-4.772, 4.406, -11.799], [-1.991, 4.357, -11.37], [-7.177, 5.001, -10.43], [-2.166, 1.594, -10.252], [-6.129, 1.667, -10.151], [-4.284, 5.819, -9.804], [-1.966, 2.766, -8.073], [-0.031, 4.302, -8.11], [-6.098, 2.856, -8.004], [-4.005, 4.219, -7.978], [-4.015, 0.0, -6.022], [-6.022, 1.422, -6.022], [0.0, 0.0, -6.022], [-2.007, 1.422, -6.022], [-6.022, 2.833, -4.015], [-2.007, 2.833, -4.015], [-4.015, 4.245, -4.015], [0.0, 4.245, -4.015], [-4.015, 0.0, -2.007], [-6.022, 1.422, -2.007], [0.0, 0.0, -2.007], [-2.007, 1.422, -2.007], [-6.022, 2.833, 0.0], [-2.007, 2.833, 0.0], [-4.015, 4.245, 0.0], [0.0, 4.245, 0.0], [-4.015, 0.0, 2.007], [-6.022, 1.422, 2.007], [0.0, 0.0, 2.007], [-2.007, 1.422, 2.007], [-6.022, 2.833, 4.015], [-2.007, 2.833, 4.015], [-4.015, 4.245, 4.015], [0.0, 4.245, 4.015], [-4.015, 0.0, 6.022], [-6.022, 1.422, 6.022], [0.0, 0.0, 6.022], [-2.007, 1.422, 6.022], [-3.978, 4.206, 7.952], [-0.025, 4.29, 8.076], [-6.073, 2.87, 8.003], [-1.938, 2.761, 8.137], [-3.94, 5.857, 9.72], [-6.126, 1.43, 10.015], [-7.98, 5.463, 10.369], [-1.899, 1.458, 10.334], [-6.391, 3.458, 11.474], [-4.063, 4.037, 11.404], [-4.289, 1.037, 12.638], [-1.753, 3.481, 12.728], [-7.439, 4.957, 13.124], [-7.189, 1.942, 13.26], [-5.0, 3.756, 13.785], [-1.211, 0.67, 14.191], [-2.967, 2.303, 15.014], [-3.133, 5.101, 15.239], [-5.961, 0.537, 15.479], [-7.916, 3.408, 15.504], [-1.052, 0.882, 16.624], [-5.071, 3.455, 16.427], [-7.137, 4.844, 17.817], [-2.14, 4.012, 17.876], [-3.765, 1.184, 17.841], [-6.892, 1.997, 17.883], [-4.982, 3.617, 19.064], [-0.836, 0.684, 19.306], [-2.8, 2.439, 20.28], [-6.082, 0.497, 20.273], [-7.833, 3.336, 20.361], [-3.148, 5.32, 20.313], [-1.158, 0.94, 21.94], [-4.927, 3.717, 21.687]]}}], "notes_on_the_results": {"notes": ["in all of its cells the two crystals have mixed, so the interface isn't abrupt: the barrier there is that of the mixed layer found, and not of the contact's own crystal and face, and the interface energy includes the heat of that reaction, as far as this thin cell and short search let it go", "the search could add or remove atoms at the chemical potentials given, as if from a reservoir, and the interface energy includes what that gained; had the two crystals been their only source, with pure elements left over or the alloy's proportions shifted, the same cells would give 1.11 J/m², or less if those elements reacted in turn"]}, "run_times": ["structure search with the learned potential PET-MAD, 3 runs (83 to 167 atoms): 353 to 1,044 s each on 16 vCPUs (AMD EPYC).", "r²SCAN relaxation in our DFT code, 3 runs (83 to 167 atoms): 106 to 747 s each on 16 vCPUs (AMD EPYC).", "r²SCAN single point in our DFT code (167 atoms): 372 s on 60 vCPUs (AMD EPYC).", "r²SCAN single point in our DFT code (166 atoms): 325 s on 60 vCPUs (Intel Xeon).", "r²SCAN single point in our DFT code (83 atoms): 118 s on 16 vCPUs (AMD EPYC)."]}